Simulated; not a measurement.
{"formula": "Be2TeS", "space_group": "I-42d", "property": "point defect", "of": {"defect": "P on S's site"}, "method": {"name": "HSE06 supercell at one k-point, with the atoms held where r²SCAN left them after a search in PBEsol, and corrected for its size", "program": "VASP 6.6.1, with our DFT code for the band gap and the permittivities, and pydefect 0.10.1 for the correction", "known_error": "Only two deep acceptors' levels were checked, which were 0.06 and 0.13 eV deeper than measured; it binds localised holes less deeply than our study in r²SCAN, by up to 2 eV in the widest gaps."}, "notes": ["Charges from +3 to −1 were calculated, in a supercell of 48 atoms whose images lie 9.8 Å apart. There, at one mean-value k-point, away from Γ, VASP relaxed 13 defect structures with PBEsol, and then, with r²SCAN, the best at each charge that the defect held. A relaxation stops, often at its first step in the second functional, once it is predicted to gain under 4 meV more in the first or 8 meV in the second, and that gain is counted. One that runs out of steps may have up to 50 meV left. The size correction (after Kumagai and Oba) uses a static permittivity of 8.0 to 8.1 by axis.", "Only the nearest neighbours are listed, so longer bonds may be left out.", "The remaining notes are on the crystal's structure and ground state.", "The gap in r²SCAN is typically 20 to 30% too narrow, by our tests.", "With spin–orbit coupling a gap in r²SCAN is usually too narrow, so it needn't be nearer the real one than the gap without."], "caution": "Some of these results are doubtful; see the notes after them.", "structure": {"cell": {"a": 5.266, "c": 10.492}, "sites": [["Be", "8d", 0.2965, 0.25, 0.125], ["Te", "4a", 0, 0, 0], ["S", "4b", 0, 0, 0.5]], "relaxed_in": "r²SCAN", "starting_structure": "a calculated one from the Alexandria database"}, "values": {"host_band_gap_eV": 2.99, "stable_charges": [0, -1], "further_charges_may_be_stable": true, "transition_levels": [{"charges": "0/-1", "above_valence_band_eV": 0.65, "below_conduction_band_eV": 2.34}]}, "ground_state": {"method": "r²SCAN", "program": "our DFT code", "energy_above_hull_meV_per_atom": 72, "magnetic_order": "none"}, "notes_on_the_results": {"notes": ["VASP then ran HSE06 on five of the defect's structures and on the perfect cell, with the atoms held. Those are the states that were stable in r²SCAN or might become so, and the hybrid hasn't tested any other charge. The valence-band top is the perfect cell's highest level, moved by r²SCAN's step from its k-point to the true top, and the gap of 3.0 eV is HSE06's by our DFT code. These values leave out spin–orbit coupling, which narrows the ground state's gap by 0.12 eV.", "As the Fermi level rises through the gap, the defect's charge goes from 0 to −1. (0/−1) lies 0.65 eV above the valence-band top and 2.34 eV below the conduction-band bottom. No positive state was found to be stable in the gap (but no starting structure put a second hole into the first one's distortion).", "Counting from the valence-band top, the study from r²SCAN's energies, in the same gap, has (0/−1) at 0.83 eV. That study's energy at a charge of 0 isn't plain r²SCAN's, whose self-interaction tends to spread a carrier. The trapped hole's energy is taken from its orbital, as calculated in the same structure without that carrier.", "At a charge of −1, it has 4 Be at 2.11 Å, where S had 4 Be at 2.15 Å. At a charge of 0, with one unpaired electron and 41% of the atoms' spin on one P and one Te, it has 4 Be at 2.12 to 2.22 Å, where S had 4 Be at 2.15 Å.", "With self-interaction taken out, the study in r²SCAN traps a hole 0.83 eV from the valence-band top, at a charge of 0. Methods can differ by half an eV or more on such a carrier, even on one structure.", "HSE06 often makes so wide a gap too narrow, by a few tenths of an eV or, in the widest, by over 2 eV, so levels may lie further from one edge or both than is given, and one just inside the true gap may be missed."]}, "run_times": {"this_property": ["Our DFT code, HSE06 single point with band energies (8 atoms, 75 k-points, bands at 1 k-point): 39 s on 16 vCPUs (Intel Xeon).", "Our DFT code, r²SCAN single point with band energies (8 atoms, 147 k-points, bands at 4 k-points): 8 s on 4 vCPUs (Intel Xeon).", "Our DFT code, r²SCAN DFPT Γ-point phonons, permittivity and Born charges with their ground state (8 atoms, 5×5×5 k-mesh, further k-points of its own for the field's response): 18 s on 16 vCPUs (AMD EPYC).", "pydefect, finite-size charge corrections, 27 runs: 2 to 3 s each on 4 vCPUs, summing to 61 s.", "Its runs, timed or not, include those on the perfect crystal, and the semilocal search for the defect's structures."]}}